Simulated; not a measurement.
{"formula": "Ba4O3F", "space_group": "Pm-3m", "property": "optical response and colour of a metal", "method": {"name": "r²SCAN", "program": "dft", "known_error": "In our tests on 21 metals, its reflectance near 633 nm missed the measured one by 4 percentage points in the median, but by 19 to 28 in copper, TiN and AuAl₂, and in an earlier test by 38 in VN."}, "notes": ["The spectrum is that of independent particles, without local fields or spin–orbit coupling. The free electrons' damping isn't calculated, but taken as 0.1 eV. The transitions between bands are smeared by 0.1 eV, and their lifetimes, which would smooth peaks and dips, are left out.", "A reflectance is a flat surface's at normal incidence, and the colour is that of its mirror reflection in daylight. They and ε are means over polarisations. The film is free-standing and has that mean ε, and the sunlight is AM1.5G. The sphere is far smaller than the wavelength, and a value for a range is a mean over photon energy. The dip is the lowest clear local minimum from 390 to 750 nm, and its place is only rough.", "The lowest plasmon is taken as the first energy at which ε₁ rises through zero with an ε₂ under 2, or under 5 if that zero is sharp. The strongest peak of energy loss can lie far higher."], "values": {"unscreened_plasma_energy_of_free_electrons_eV": 3.45, "lowest_plasmon_eV": 1.94, "interband_onset_eV": null, "width_of_clear_window_above_plasmon_eV": 2.34, "reflectance_percent": {"450 nm": 4, "550 nm": 0, "633 nm": 20, "650 nm": 28}, "permittivity_at_633_nm": {"ε1": 0.06, "ε2": 0.33}, "dip_in_reflectance": {"wavelength_nm": 560, "reflectance_percent": 0}, "interband_ε2": {"0.5 eV": 3.4, "0.75 eV": 2.2, "1 eV": 0.73, "1.25 eV": 0.69, "1.5 eV": 0.55, "2 eV": 0.11, "3 eV": 0.03, "5 eV": 1.3}, "colour_CIELAB": {"L*": 19, "a*": 47, "b*": -6, "C*": 48}, "sunlight_absorbed_by_an_opaque_piece_percent": 54, "daylight_through_a_10_nm_film_percent": 98, "absorption_of_a_small_sphere_in_water_um2_per_um3": {"400 to 700 nm": 2.4, "700 to 1350 nm": 44}, "mean_interband_ε2_from_800_to_2500_nm": 1.6}, "structure": {"cell": {"a": 5.528}, "sites": [["Ba", "1a", 0, 0, 0], ["Ba", "3c", 0, 0.5, 0.5], ["O", "3d", 0.5, 0, 0], ["F", "1b", 0.5, 0.5, 0.5]], "relaxed_in": "r²SCAN", "starting_structure": "a calculated one from the Alexandria database"}, "ground_state": {"method": "r²SCAN", "program": "dft", "energy_above_hull_meV_per_atom": 85, "magnetic_order": "none"}, "notes_on_the_results": {"notes": ["With the transitions between bands, the lowest plasmon lies at 1.94 eV, where the mean ε₁ rises through zero and ε₂, with the free electrons' part, is 0.37.", "Up to 8 eV, the mean ε₂ of the transitions between bands has a local peak of 4.9 at 0.6 eV. It is already over 1 at 0.3 eV, the lowest energy that is looked at, so no onset is given. But it falls under 1 higher up. Counting only energies below 5 eV, it stays there longest from 0.91 eV, and that stretch ends at 4.28 eV. It stays under 1 from the plasmon up to 4.28 eV, which is a clear window of 2.34 eV.", "Between 0.5 and 5 eV, a small sphere of it in water absorbs with its most prominent peak at 1.37 eV, where its cross-section for each volume is 121 μm² per μm³ and ε is −3.3 + 1.2i. The sphere's plasmon needs ε₁ near −3.5 and a small ε₂."]}, "run_times": {"this_property": ["r²SCAN single point with independent-particle optics (8 atoms, 500 k-points, 104 bands, k·p interpolation between the k-points): 37 s on 4 vCPUs (AMD EPYC)."]}}